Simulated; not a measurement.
{"formula": "BaMg3TiN4", "space_group": "Cm", "property": "shifts of the vibrations at Γ with pressure", "method": {"name": "harmonic modes at Γ, from force constants by perturbation theory in r²SCAN, in cells with 2% less and more volume, with the shape and atoms relaxed", "program": "The DFT code, with our own scripts for the modes and their slopes", "known_error": "In our tests on 14 insulators without moments, half of 62 measured slopes, all under 10 cm⁻¹ per GPa, were met within 0.4, and nine in ten within 1.1."}, "notes": ["A Grüneisen parameter is −d ln ν/d ln V, and a slope is that times the frequency over the bulk modulus, both at zero pressure and 0 K.", "In our tests, two codes' Grüneisen parameters differed by up to 0.15 for lines above 170 cm⁻¹, and mostly by up to 0.4 for those from 90 to 150, and none under 90 was compared. For a line near 90 cm⁻¹ that pressure softens fast, they were −5.9 and −4.4.", "Polar modes are taken at their transverse frequencies.", "The cell's angles change too, so the axes' changes needn't add up to the volume's.", "The remaining notes are on the crystal's structure and ground state.", "The gap in r²SCAN is typically 20 to 30% too narrow, by our tests."], "structure": {"cell": {"a": 11.807, "b": 3.516, "c": 8.434, "beta": 134.28}, "sites": [["Ba", "2a", 0, 0, 0], ["Mg", "2a", 0.1848, 0, 0.5553], ["Mg", "2a", 0.3748, 0, 0.1948], ["Mg", "2a", 0.651, 0, 0.8303], ["Ti", "2a", 0.8204, 0, 0.4572], ["N", "2a", 0.2541, 0, 0.8546], ["N", "2a", 0.4044, 0, 0.6183], ["N", "2a", 0.62, 0, 0.3696], ["N", "2a", 0.7781, 0, 0.1967]], "relaxed_in": "r²SCAN", "starting_structure": "a calculated one, made by putting other elements into a structure from the Materials Project or the Crystallography Open Database and relaxing it with the learned potential PET-OMat"}, "values": {"highest_mode_slope_cm-1_per_GPa": 5.8, "highest_mode_gruneisen_parameter": 0.86, "least_gruneisen_parameter_of_modes_from_50_cm-1": 0.43, "modes": [{"frequency_cm-1": 88, "symmetry": "A″", "allowed_in": "Raman and infrared", "gruneisen_parameter": 2.4, "slope_cm-1_per_GPa": 1.9, "kinetic_energy_and_motion": "Ba 56%, Mg 17%"}, {"frequency_cm-1": 124, "symmetry": "A′", "allowed_in": "Raman and infrared", "gruneisen_parameter": 2.1, "slope_cm-1_per_GPa": 2.3, "kinetic_energy_and_motion": "Ba 53%, Ti 19%, N 16%"}, {"frequency_cm-1": 135, "symmetry": "A′", "allowed_in": "Raman and infrared", "gruneisen_parameter": 1.9, "slope_cm-1_per_GPa": 2.3, "kinetic_energy_and_motion": "Ba 52%, Mg 26%"}, {"frequency_cm-1": 183, "symmetry": "A′", "allowed_in": "Raman and infrared", "gruneisen_parameter": 0.49, "slope_cm-1_per_GPa": 0.8, "kinetic_energy_and_motion": "N 55%, Mg 29%, Ti 15%"}, {"frequency_cm-1": 228, "symmetry": "A″", "allowed_in": "Raman and infrared", "gruneisen_parameter": 0.43, "slope_cm-1_per_GPa": 0.9, "kinetic_energy_and_motion": "Mg 47%, N 30%, Ti 24%"}, {"frequency_cm-1": 245, "symmetry": "A′", "allowed_in": "Raman and infrared", "gruneisen_parameter": 1.91, "slope_cm-1_per_GPa": 4.2, "kinetic_energy_and_motion": "Mg 73%"}, {"frequency_cm-1": 263, "symmetry": "A′", "allowed_in": "Raman and infrared", "gruneisen_parameter": 0.81, "slope_cm-1_per_GPa": 1.9, "kinetic_energy_and_motion": "Mg 75%, N 24%"}, {"frequency_cm-1": 290, "symmetry": "A″", "allowed_in": "Raman and infrared", "gruneisen_parameter": 0.76, "slope_cm-1_per_GPa": 2.0, "kinetic_energy_and_motion": "Mg 72%, N 26%"}, {"frequency_cm-1": 305, "symmetry": "A″", "allowed_in": "Raman and infrared", "gruneisen_parameter": 0.44, "slope_cm-1_per_GPa": 1.2, "kinetic_energy_and_motion": "Mg 57%, Ti 24%, N 18%"}, {"frequency_cm-1": 316, "symmetry": "A′", "allowed_in": "Raman and infrared", "gruneisen_parameter": 1.49, "slope_cm-1_per_GPa": 4.2, "kinetic_energy_and_motion": "Mg 35%, Ti 33%, N 32%"}, {"frequency_cm-1": 327, "symmetry": "A′", "allowed_in": "Raman and infrared", "gruneisen_parameter": 1.03, "slope_cm-1_per_GPa": 3.0, "kinetic_energy_and_motion": "Mg 73%, N 26%"}, {"frequency_cm-1": 344, "symmetry": "A′", "allowed_in": "Raman and infrared", "gruneisen_parameter": 1.13, "slope_cm-1_per_GPa": 3.5, "kinetic_energy_and_motion": "Mg 63%, N 24%"}, {"frequency_cm-1": 412, "symmetry": "A′", "allowed_in": "Raman and infrared", "gruneisen_parameter": 1.24, "slope_cm-1_per_GPa": 4.5, "kinetic_energy_and_motion": "Mg 59%, N 35%"}, {"frequency_cm-1": 445, "symmetry": "A′", "allowed_in": "Raman and infrared", "gruneisen_parameter": 0.93, "slope_cm-1_per_GPa": 3.7, "kinetic_energy_and_motion": "N 49%, Mg 46%"}, {"frequency_cm-1": 459, "symmetry": "A′", "allowed_in": "Raman and infrared", "gruneisen_parameter": 0.68, "slope_cm-1_per_GPa": 2.8, "kinetic_energy_and_motion": "N 77%, Mg 18%"}, {"frequency_cm-1": 480, "symmetry": "A″", "allowed_in": "Raman and infrared", "gruneisen_parameter": 1.82, "slope_cm-1_per_GPa": 7.8, "kinetic_energy_and_motion": "N 73%, Mg 22%; stretches Ti–N"}, {"frequency_cm-1": 484, "symmetry": "A′", "allowed_in": "Raman and infrared", "gruneisen_parameter": 0.89, "slope_cm-1_per_GPa": 3.8, "kinetic_energy_and_motion": "N 71%, Mg 18%"}, {"frequency_cm-1": 497, "symmetry": "A″", "allowed_in": "Raman and infrared", "gruneisen_parameter": 1.5, "slope_cm-1_per_GPa": 6.6, "kinetic_energy_and_motion": "N 78%, Mg 22%"}, {"frequency_cm-1": 521, "symmetry": "A″", "allowed_in": "Raman and infrared", "gruneisen_parameter": 1.64, "slope_cm-1_per_GPa": 7.6, "kinetic_energy_and_motion": "N 75%, Ti 16%; stretches Ti–N"}, {"frequency_cm-1": 537, "symmetry": "A″", "allowed_in": "Raman and infrared", "gruneisen_parameter": 1.69, "slope_cm-1_per_GPa": 8.1, "kinetic_energy_and_motion": "N 68%, Mg 32%"}, {"frequency_cm-1": 556, "symmetry": "A′", "allowed_in": "Raman and infrared", "gruneisen_parameter": 1.56, "slope_cm-1_per_GPa": 7.7, "kinetic_energy_and_motion": "N 81%"}, {"frequency_cm-1": 572, "symmetry": "A′", "allowed_in": "Raman and infrared", "gruneisen_parameter": 1.23, "slope_cm-1_per_GPa": 6.3, "kinetic_energy_and_motion": "N 79%"}, {"frequency_cm-1": 636, "symmetry": "A′", "allowed_in": "Raman and infrared", "gruneisen_parameter": 1.13, "slope_cm-1_per_GPa": 6.4, "kinetic_energy_and_motion": "N 80%; stretches Ti–N"}, {"frequency_cm-1": 751, "symmetry": "A′", "allowed_in": "Raman and infrared", "gruneisen_parameter": 0.86, "slope_cm-1_per_GPa": 5.8, "kinetic_energy_and_motion": "N 88%; stretches Ti–N"}], "bulk_modulus_GPa": 112, "percent_change_of_axes_for_1_percent_of_volume": {"a": 0.38, "b": 0.23, "c": 0.36}}, "ground_state": {"method": "r²SCAN", "program": "dft", "energy_above_hull_meV_per_atom": 0, "magnetic_order": "none"}, "notes_on_the_results": {"notes": ["A separate calculation of its harmonic spectrum, by frozen waves, found no imaginary mode at its own wavevectors."]}, "run_times": {"this_property": ["r²SCAN relaxation in a fixed cell, 7 runs (9 atoms, 375 k-points): from 13 s (3 steps) to 23 s (4 steps) on 16 vCPUs (AMD EPYC), summing to 2.0 min.", "r²SCAN DFPT Γ-point phonons with their ground state, 3 runs (9 atoms, 144 k-points): 11 to 19 s each on 16 vCPUs (AMD EPYC), summing to 42 s.", "Together these used 44 vCPU-minutes."]}}